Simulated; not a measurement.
{"property": "capture of carriers at a defect's level", "host": "monoclinic HfO₂", "formula": "HfO2", "space_group": "P2_1/c", "defect": "Ba on a site of Hf next to La on a site of Hf", "symbol": "Ba_Hf–La_Hf", "level": "(-1/-2)", "series": ["Capture at the levels of Ba_Hf–La_Hf in monoclinic HfO₂", "Capture at the (-1/-2) level of Ba_Hf in monoclinic HfO₂, alone and with a neighbouring defect", "Capture at the (-1/-2) level of La_Hf in monoclinic HfO₂, alone and with a neighbouring defect"], "method": "Every value is calculated by DFT, and not measured, in our plane-wave PAW DFT code. Each is under its method's name: the screened hybrid HSE06; DD-r²SCAN, which is r²SCAN with a share of 1/ε∞ = 0.22 of unscreened exact exchange; the middle-range hybrid HISS; or plain r²SCAN, whose gap is too narrow. The cell has 144 sites, on r²SCAN's lattice, with one mean-value k-point and smooth cutoffs centred on 510 eV (HSE06 and HISS) and 540 eV (DD-r²SCAN and r²SCAN). Each charge's start came from a search of many sites, shapes and spins in r²SCAN and HSE06, on an earlier build. HSE06 relaxed those starts. To find two states that a downhill path joins, one charge's structure is then given the other charge and relaxed. Each method relaxed both states at those spins, and followed each along the line through the minima, with closed shells kept unpolarised. Lower electronic states were searched for at both minima's structures, and not at the other points. The points take a looser SCF tolerance than the default, which moved a test's energy by under 0.2 meV. Where the carrier leaves its orbital on the defect, the difference of the two curves is extended as a straight line. Levels have Kumagai and Oba's correction (Phys. Rev. B 89, 195205), and count from that method's own band edges. The ions beyond the cell are added, as a second vibration that a point charge displaces, to the relaxation energies, Huang–Rhys factors, light, barriers and cross-sections. Cross-sections follow Alkauskas, Yan and Van de Walle (Phys. Rev. B 90, 075202), on each method's anharmonic curves. All take HSE06's electron–phonon coupling with the bands within 26 meV of the edge, uncorrected for the cell's charge, and a point charge's Sommerfeld factor at HSE06's harmonic mean mass. That analysis is by our own code. There is no spin–orbit coupling, dispersion term, vibrational entropy or narrowing of the gap by vibrations.", "lab_check": {"result": "This kind missed most of the marks that were set before it was compared with measurements. Only its levels passed. The figures are HSE06's, mostly for Si, Ge and GaN, and no gate oxide or silicon nitride was checked.", "levels": "Passed in HSE06 and DD-r²SCAN, and missed in the other two. 55 of 57 were found, and missed by 0.13 eV on average (10% of the gap), and by up to 0.67. DD-r²SCAN's missed by 0.13, HISS's by 0.18 and r²SCAN's by 0.28. Differences within a host missed by 0.14 eV, which is 90% of their mean size, though those over 0.2 eV had the right sign in 93% of pairs. The only three in oxides (Ga₂O₃ and ZnO) were all about 0.4 eV too shallow (34 to 71% of their depth). HSE06's gaps of GaN and AlN are 8% too narrow, and the other hybrids' 5 to 16% too wide. Oxides' gaps may be further off.", "relaxation_energies": "Missed. 20 were too large by 0.17 eV on average (53% of the measured mean), as an offset and not a factor, and the other hybrids' were larger still. In GaN about 0.07 eV of that comes from how the measured ones are defined. Changes within a host were good to 28%, and those over 0.1 eV had the right sign in 96% of pairs. Ten phonon energies were 37% too low, largely as they leave out the ions beyond the cell.", "light": "Missed. All 16 energies were too low, by 0.45 eV on average (17%; DD-r²SCAN's missed by 12% and HISS's by 11%) and by up to 1.3 in ZnO, though changes over 0.2 eV within a host all had the right sign. Ten widths in GaN were within 11% on average, but their order was unreliable.", "cross_sections": "Missed badly. 30 of 44 got a value. The 16 that release under three times their relaxation energy were off by a median factor of 10, and by up to 10⁵. The other 14 were off by a median factor of about 6,000, and by up to 10¹⁰ or more, nearly all too low, as were all 7 at attractive centres.", "barriers": "Missed. The cross-sections' own had a value for only 11, which missed by 0.02 eV on average, or as much as their size. Of the 16 classical barriers on the curves, 8 were under 0.1 eV, and the rest were 0.12 to 2.3 eV. So a high barrier or a small cross-section here doesn't show that the real capture is slow."}, "known_error": "A random sample, of 69 levels of 25 defects, was repeated in HSE06 in a cell about twice as large, at one k-point. In gaps over 2 eV the levels moved by 0.3% of the gap on average, the relaxation energies by 1.5% of their mean and the barriers by 5% of theirs. In narrower gaps those were 1.3%, 7% and 27%, the last mostly in a few cases. Cross-sections typically moved under twofold, but at worst by over 10⁵ (in Ge). By the later, fuller set of those repeats, about one in nine distances between the minima, and one in seven Huang–Rhys factors, moved by 10% or more. Searching 26 crossings in all coordinates changed their barriers by about 20% of their mean, and lowered 5 by over 0.1 eV. In a small cell, VASP's HSE06 repeated 172 sums of the two relaxation energies to 0.3% of their mean in the wider gaps, and to 0.5% in the narrower. In one more it ended in another electronic state, and was 55% higher. A barrier that rests on an extended curve is rough. Searching 61 defects again, with three times the random moves, found a lower state at 7 of their 183 stable charges (4%).", "definitions": "Q is the mass-weighted distance along the straight line from the higher charge's minimum (x = 0) to the lower's (x = 1). A charge's relaxation energy is its energy at the other's structure above its own minimum. Its phonon energy is from the cell's curvature along Q about that minimum, and its Huang–Rhys factor counts the phonons in its relaxation. A barrier on the curves is the least classical energy at which the two states meet, with the carrier at its band's edge. Tunnelling or a crossing off the line can make a real activation energy far lower, and a repulsive centre's field adds to it. Marcus's is (released − λ)²/4λ, for the mean relaxation energy λ, where the two are within twofold. A capture is inverted if it releases more than the final charge's relaxation energy. Light's energies are vertical ones, between the level and that band's edge. They're given where they lie in the gap and both charges keep the carrier on the defect, and don't show that it glows. A width is at half height, for a Gaussian. It takes one vibration along the line for all those in the cell, and so is narrower than they would give wherever soft and stiff ones both take part. A cross-section is for direct capture by many phonons alone, into one final structure, and is the coefficient over √(3kT/m), with the density-of-states mass. It leaves out capture through excited or hydrogen-like states, other vibrations, Auger capture and light, so a real one can be far larger. The carrier is taken to be in its band, though many oxides trap holes by themselves. A host's atom between the sites, with an empty site beside it, has sometimes just swung aside by about 1 Å, with its bonds whole. A small v is a vacancy.", "notes_with_values_in_HSE06_unless_they_name_another_method": ["In this host HSE06 traps a hole with no defect, about 0.11 eV from its band's edge. So a defect binds one only by as much as its level is deeper than that.", "Some of these results are doubtful; see the notes after them."], "band_gap_eV": {"HSE06": 5.72, "DD-r²SCAN": 6.58, "HISS": 6.58, "r²SCAN": 4.59}, "level_above_valence_band_eV": {"HSE06": 1.86, "DD-r²SCAN": 2.17, "HISS": 2.47, "r²SCAN": 0.91}, "distance_between_the_minima_u½Å": {"HSE06": 4.63, "DD-r²SCAN": 4.41, "HISS": 4.42, "r²SCAN": 4.82}, "longest_move_of_an_atom_Å": {"HSE06": 0.46, "DD-r²SCAN": 0.43, "HISS": 0.44, "r²SCAN": 0.47}, "part_of_each_relaxation_energy_from_ions_beyond_the_cell_eV": 0.28, "states": [{"charge": -1, "net_spin_μB": 0, "structure_in_HSE06": "One O lies between the sites, with 1 O at 1.44 Å, 3 Hf at 2.08 to 2.79 Å and 1 Ba at 2.69 Å. One Ba lies 0.60 Å from a 7-fold site of Hf, with 9 O at 2.37 to 3.32 Å. One La lies on a 7-fold site of Hf, with 7 O at 2.26 to 2.46 Å. A 3-fold site of O is empty, 1.22 Å from the O, 1.48 Å from the Ba and 5.23 Å from the La.", "relaxation_energy_eV": {"HSE06": 2.15, "DD-r²SCAN": 2.29, "HISS": 2.76, "r²SCAN": 1.2}, "phonon_energy_meV": {"HSE06": 47, "DD-r²SCAN": 49, "HISS": 53, "r²SCAN": 41}, "Huang_Rhys_factor": {"HSE06": 43.0, "DD-r²SCAN": 44.0, "HISS": 50.0, "r²SCAN": 26.0}}, {"charge": -2, "net_spin_μB": 1, "structure_in_HSE06": "One Ba lies 0.44 Å from a 7-fold site of Hf, with 8 O at 2.38 to 3.27 Å. One La lies on a 7-fold site of Hf, with 7 O at 2.26 to 2.44 Å. Those two atoms are 3.67 Å apart. Of the host's other atoms, these have drawn together: O–Hf from 3.57 to 2.83 Å.", "relaxation_energy_eV": {"HSE06": 4.01, "DD-r²SCAN": 4.14, "HISS": 4.4, "r²SCAN": 3.67}, "phonon_energy_meV": {"HSE06": 31, "DD-r²SCAN": 33, "HISS": 34, "r²SCAN": 27}, "Huang_Rhys_factor": {"HSE06": 120.0, "DD-r²SCAN": 120.0, "HISS": 130.0, "r²SCAN": 130.0}}], "electron_capture": {"reaction": "Ba_Hf–La_Hf(-1) + e⁻ → Ba_Hf–La_Hf(-2)", "centre": "repulsive", "energy_released_eV": {"HSE06": 3.86, "DD-r²SCAN": 4.41, "HISS": 4.11, "r²SCAN": 3.68}, "barrier_rests_on_an_extended_curve_in": "DD-r²SCAN and HISS", "barrier_on_the_curves_eV": {"HSE06": 0.0, "DD-r²SCAN": 0.01, "HISS": 0.01, "r²SCAN": 0.0}, "Marcus's_barrier_eV": {"HSE06": 0.05, "DD-r²SCAN": 0.11, "HISS": 0.02}, "emitted_light_eV": {"DD-r²SCAN": 0.27}, "no_cross_section": "No usable electron–phonon coupling was obtained."}, "hole_capture": {"reaction": "Ba_Hf–La_Hf(-2) + h⁺ → Ba_Hf–La_Hf(-1)", "centre": "attractive", "energy_released_eV": {"HSE06": 1.86, "DD-r²SCAN": 2.17, "HISS": 2.47, "r²SCAN": 0.91}, "barrier_rests_on_an_extended_curve_in": "r²SCAN", "barrier_on_the_curves_eV": {"HSE06": 0.04, "DD-r²SCAN": 0.01, "HISS": 0.02, "r²SCAN": "0.1 to 0.3, by where the extension begins"}, "Marcus's_barrier_eV": {"HSE06": 0.12, "DD-r²SCAN": 0.09, "HISS": 0.09}, "absorbed_light_that_frees_the_carrier_eV": {"DD-r²SCAN": 6.31, "r²SCAN": 4.58}, "doubts_on_the_cross_section": "A value over 1.4e-14 cm² passes what s-wave scattering allows at 300 K, so it only shows that the capture is very fast.", "direct_multiphonon_cross_section_at_300_K_cm²": {"HSE06": 4.9e-14, "DD-r²SCAN": 1.2e-13, "HISS": 5.2e-14}, "its_range_among_the_hybrids_in_decades": 0.4, "in_HSE06": {"coupling_eV_per_u½Å": 0.007, "coupling_taken_at": "Ba_Hf–La_Hf(-1)", "Sommerfeld_factor_at_300_K": 30.0, "coefficient_at_300_K_cm³_per_s": 3.2e-07, "cross_section_cm²": {"150 K": 8.7e-14, "450 K": 3.6e-14}, "its_activation_energy_near_300_K_eV": -0.02}}, "agreement_between_methods": {"the_level_lies": {"in the gap's lower half": "HSE06, DD-r²SCAN, HISS and r²SCAN"}, "the_lower_barrier_on_the_curves_is": {"neither, within 0.05 eV or both too high": "HSE06, DD-r²SCAN and HISS"}, "the_electron's_capture_is": {"not inverted": "HSE06 and HISS", "inverted": "DD-r²SCAN and r²SCAN"}, "the_hole's_capture_is": {"not inverted": "HSE06, DD-r²SCAN, HISS and r²SCAN"}, "range_of_λ_among_the_hybrids_as_percent_of_its_mean": 15}, "atoms_in_HSE06": {"orbital_that_takes_the_carrier": "By Löwdin's projections at x = 0.5 and one k-point, which can make like atoms differ, it has 44% on O2 (mostly p) and 40% on O1 (mostly p), and 2% on the half of the atoms that is furthest from the defect.", "bonds_and_near_distances_that_change_most_Å_from_-1_to_-2": ["O1–O2 1.443 → 2.036", "O1–Ba1 2.686 → 2.419", "O11–Ba1 3.065 → 3.274", "O2–Hf3 2.250 → 2.115", "O12–Ba1 3.322 → 3.435", "O4–Ba1 2.704 → 2.606"], "columns": "atom | place at x = 0, in Å from the defect's middle | move to x = 1, in Å | moments at x = 0 and 1, in μB | Bader charges likewise", "nearest_atoms": ["O1 | 2.11 -1.28 0.55 | -0.32 0.25 -0.23 | 0.00 0.41 | -0.78 -1.11", "Ba1 | -0.25 -0.25 -0.20 | -0.16 0.07 0.00 | 0.00 0.04 | 1.57 1.57", "La1 | -2.86 2.50 -0.50 | -0.01 0.02 0.00 | 0.00 0.00 | 2.19 2.18", "O2 | 3.41 -1.31 1.18 | 0.17 -0.04 0.07 | 0.00 0.49 | -0.74 -1.07", "Hf1 | 2.22 -2.82 -0.84 | 0.01 0.13 0.12 | 0.00 0.00 | 2.73 2.74", "Hf2 | 1.77 -0.21 2.36 | 0.05 -0.07 -0.11 | 0.00 0.00 | 2.70 2.72", "O3 | -4.92 1.63 -0.86 | 0.00 -0.01 0.00 | 0.00 0.00 | -1.35 -1.36", "O4 | -2.16 1.10 1.16 | -0.04 0.02 0.02 | 0.00 0.00 | -1.38 -1.38", "O5 | -4.11 4.35 0.20 | 0.00 0.00 0.00 | 0.00 0.00 | -1.35 -1.35", "O6 | -1.72 1.05 -1.97 | -0.04 0.03 -0.04 | 0.00 0.01 | -1.38 -1.38", "O7 | 0.44 1.92 -0.84 | 0.00 0.02 -0.01 | 0.00 0.00 | -1.34 -1.34", "O8 | -1.56 -1.60 -1.72 | -0.02 -0.02 -0.03 | 0.00 0.00 | -1.38 -1.38", "O9 | -1.26 3.94 -1.66 | 0.00 0.00 0.00 | 0.00 0.00 | -1.40 -1.40", "O10 | -1.70 3.82 1.20 | 0.01 0.00 0.00 | 0.00 0.00 | -1.40 -1.40", "O11 | 1.32 -1.75 -2.37 | 0.05 -0.06 -0.06 | 0.00 0.00 | -1.39 -1.38", "O12 | 0.35 -3.46 -0.80 | 0.03 -0.01 -0.01 | 0.00 0.00 | -1.37 -1.37", "Hf3 | 3.97 -3.01 2.55 | 0.01 0.03 -0.01 | 0.00 0.01 | 2.75 2.75"]}, "curves_in_HSE06": {"columns": "x | Q in u½Å | the cell's energy in eV above its own minimum, of Ba_Hf–La_Hf(-1) | of Ba_Hf–La_Hf(-2). Brackets mark a point that the curve leaves out, as one charge's electrons are changing their state there or before it, and a dash one that wasn't obtained.", "points": ["-0.54 | -2.50 | 2.649 | –", "-0.42 | -1.96 | 1.442 | –", "-0.30 | -1.38 | 0.630 | –", "-0.19 | -0.88 | 0.236 | (4.460)", "0.00 | 0.00 | 0.000 | 3.722", "0.25 | 1.16 | 0.271 | 1.967", "0.50 | 2.31 | 0.855 | 0.771", "0.75 | 3.47 | 1.453 | 0.170", "1.00 | 4.63 | 1.869 | 0.000", "1.22 | 5.65 | 2.104 | 0.107", "1.53 | 7.09 | (2.411) | 0.547", "1.90 | 8.78 | (2.998) | 1.320", "2.36 | 10.91 | – | 2.807"]}, "host_crystal": {"primitive_cell_Å": ["5.1136 0.0000 -0.0068", "0.0000 5.1816 0.0000", "-0.8647 0.0000 5.2237"], "supercell_matrix": [[-1, 2, -1], [1, 2, 1], [2, -1, -1]], "nearest_image_Å": 12.4, "means_over_directions_in_r²SCAN": {"optical_permittivity": 4.55, "static_permittivity": 17.6, "mean_longitudinal_optical_phonon_meV": 83}, "masses_of_one_band_and_valley_in_HSE06": {"electron": {"density_of_states": 1.6, "harmonic_mean": 1.3}, "hole": {"density_of_states": 3.1, "harmonic_mean": 2.7}}}, "notes_on_the_results": {"notes_with_values_in_HSE06_unless_they_name_another_method": ["At the other charge's structure Ba_Hf–La_Hf(-1) has a lower electronic state than the one whose values are given: by 0.51 eV in HSE06 (net spin 0 μB), 0.61 eV in DD-r²SCAN (net spin 0 μB), 0.67 eV in HISS (net spin 0 μB) and 0.35 eV in r²SCAN (net spin 2 μB).", "Ba_Hf–La_Hf(-2) is never the lowest charge (a negative U), by at least 0.08 eV: -1 and -3 are equal at 1.77 eV from the valence band's edge.", "In HISS the carrier changes its orbital on the defect between the minima. The curves keep to one orbital, so barriers beyond that change are less sure.", "In r²SCAN the relaxation energy of Ba_Hf–La_Hf(-1) is from a calculated point that the curves leave out, where the carrier has partly spread. The extended curve passes above it, at 1.42 eV, since the spreading lowers that point and the extension can overshoot."]}, "run_times": ["HSE06 relaxation and search for lower electronic states in our DFT code, 3 runs (144 atoms): 31 to 43 s each on one H100.", "HSE06 in our DFT code: both charges' relaxations, the points of both curves, and the searches for lower electronic states (144 atoms): 299 s on one H100.", "HSE06 relaxation of the perfect supercell, and band edges in the primitive cell, in our DFT code (144 atoms): 19 s on one H200.", "HSE06 electron–phonon couplings with the band edges in our DFT code (144 atoms): 71 s on one H100.", "DD-r²SCAN in our DFT code: both charges' relaxations, the points of both curves, and the searches for lower electronic states (144 atoms): 353 s on one H100.", "DD-r²SCAN relaxation of the perfect supercell, and band edges in the primitive cell, in our DFT code (144 atoms): 17 s on one H200.", "HISS in our DFT code: both charges' relaxations, the points of both curves, and the searches for lower electronic states (144 atoms): 392 s on one H100.", "HISS relaxation of the perfect supercell, and band edges in the primitive cell, in our DFT code (144 atoms): 49 s on one H200.", "r²SCAN in our DFT code: both charges' relaxations, the points of both curves, and the searches for lower electronic states (144 atoms): 1,312 s on 32 vCPUs (Intel Xeon 6975P-C).", "r²SCAN relaxation of the perfect supercell, and band edges in the primitive cell, in our DFT code (144 atoms): 20 s on 32 vCPUs (AMD EPYC)."]}